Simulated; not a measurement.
{"formula": "Ag3PtCl2F6", "space_group": "C2/m", "property": "magnetic ground state among collinear orders", "method": {"name": "r²SCAN", "program": "dft", "known_error": "On oxides and halides that come out as metals without a U in our tests, it told rightly whether a magnet has a net moment or is an antiferromagnet in 25 of 44, and gave moments to 32 of 38 that have no magnetic order. Its competing phases and elements may have used any of our builds. Put on one zero, their energies agreed within 0.13 meV per atom in nine of ten, but about one magnetic run in fifty ended in another state."}, "notes": ["The moments are spins alone, and a site's is that within a sphere whose radius is about 0.4 of its atom's shortest bond.", "A label such as Ag1 counts that element's sites, in the structure's order.", "The values with spin–orbit coupling rest on a further run, with no atom moved and the spins started along c. All the others leave it out.", "Without a U, r²SCAN can turn an insulating oxide or halide with moments into a metal.", "r²SCAN can give a metal moments that are too large, or that the real one lacks, and can choose the wrong order."], "caution": "Some of these results are doubtful; see the notes after them.", "structure": {"cell": {"a": 12.825, "b": 6.668, "c": 4.648, "beta": 88.08}, "sites": [["Ag", "2a", 0, 0, 0], ["Ag", "4f", 0.25, 0.25, 0.5], ["Pt", "2d", 0, 0.5, 0.5], ["Cl", "4i", 0.1822, 0, 0.1617], ["F", "4i", 0.3714, 0, 0.7304], ["F", "8j", 0.0667, 0.2885, 0.7168]], "relaxed_in": "r²SCAN", "starting_structure": "a calculated one from the Alexandria database"}, "values": {"magnetic_order": "ferromagnetic", "kind_of_order_is_decided_in_this_method": false, "net_moment_μB_per_formula_unit": 0.53, "magnetisation_T": 0.031, "site_moments_μB": {"Ag1": 0.07, "Ag2": 0.1, "Cl": 0.06}, "spin_polarisation_at_fermi_level_percent": -47, "with_spin_orbit": {"net_spin_moment_μB_per_formula_unit": 0.0}, "without_it_on_the_same_k_points": {"net_spin_moment_μB_per_formula_unit": 0.44}, "list_of_orders": [{"order": "parallel spins", "energy_meV_per_magnetic_atom": 0}, {"order": "no moments", "energy_meV_per_magnetic_atom": 1.7}]}, "ground_state": {"method": "r²SCAN", "program": "dft", "energy_above_hull_meV_per_atom": 0}, "notes_on_the_results": {"notes": ["By their coarse meshes of k-points, the list's energies can be several meV off.", "The polarisation is averaged over about 0.1 eV, and is negative since it favours the minority spin.", "The magnetic order is undecided, since the lowest states are too close to rank with confidence. One of them has no moments, and the values are for another.", "This is the lowest state found from seven collinear starts. The list's distances and energies, per Ag, are from rougher runs with fewer k-points, on the structure relaxed from parallel spins. With the full k-points, and relaxed only where that promised a gain, the best other state lies 1.8 meV per Ag higher.", "The ground state's Fermi level lies about 0.6 eV below a gap of about 1.8 eV, with 1 hole between them for every 12 atoms.", "Its states at the Fermi level have no value with spin–orbit coupling, since the ground state and the further runs with it and without it don't all have the same net moment, which may or may not be the coupling's doing.", "The moments vanish in a run with spin–orbit coupling, so the magnetic order that is given may exist only without it."]}}